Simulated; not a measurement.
{"formula": "Ag4ZnIn", "space_group": "P4/mmm", "property": "optical response and colour of a metal", "method": {"name": "r²SCAN", "program": "dft", "known_error": "In our tests on 21 metals, its reflectance near 633 nm missed the measured one by 4 percentage points in the median, but by 19 to 28 in copper, TiN and AuAl₂, and in an earlier test by 38 in VN."}, "notes": ["The spectrum is that of independent particles, without local fields or spin–orbit coupling. The free electrons' damping isn't calculated, but taken as 0.1 eV. The transitions between bands are smeared by 0.1 eV, and their lifetimes, which would smooth peaks and dips, are left out.", "A reflectance is a flat surface's at normal incidence, and the colour is that of its mirror reflection in daylight. They and ε are means over polarisations. The film is free-standing and has that mean ε, and the sunlight is AM1.5G. The sphere is far smaller than the wavelength, and a value for a range is a mean over photon energy. The dip is the lowest clear local minimum from 390 to 750 nm, and its place is only rough.", "r²SCAN puts the filled d bands of Ag too high, so any transitions from them begin too low, in a true metal by some tenths of an eV.", "The lowest plasmon is taken as the first energy at which ε₁ rises through zero with an ε₂ under 2, or under 5 if that zero is sharp."], "caution": "The crystal's structure or ground state is in some doubt; see the notes after the results.", "values": {"unscreened_plasma_energy_of_free_electrons_eV": 8.65, "least_unscreened_plasma_energy_over_polarisations_eV": 8.32, "polarisation_of_plasmon_and_onset": "none, as they are those of the mean ε", "lowest_plasmon_eV": null, "interband_onset_eV": null, "reflectance_percent": {"450 nm": 64, "550 nm": 68, "633 nm": 77, "650 nm": 80}, "permittivity_at_633_nm": {"ε1": -13, "ε2": 8.2}, "dip_in_reflectance": {"wavelength_nm": 460, "reflectance_percent": 64}, "interband_ε2": {"0.5 eV": 36, "0.75 eV": 25, "1 eV": 16, "1.25 eV": 13, "1.5 eV": 8.2, "2 eV": 7.9, "3 eV": 8.4, "5 eV": 3.0}, "plasmonic_quality_−ε1/ε2_at_633_nm": 1.6, "colour_CIELAB": {"L*": 86, "a*": 4, "b*": 3, "C*": 5}, "sunlight_absorbed_by_an_opaque_piece_percent": 18, "daylight_through_a_10_nm_film_percent": 34, "width_of_hyperbolic_range_eV": 0.0, "absorption_of_a_small_sphere_in_water_um2_per_um3": {"400 to 700 nm": 18, "700 to 1350 nm": 1.4}, "mean_interband_ε2_from_800_to_2500_nm": 19}, "structure": {"cell": {"a": 3.239, "c": 10.059}, "sites": [["Ag", "2g", 0, 0, 0.3149], ["Ag", "2h", 0.5, 0.5, 0.1451], ["Zn", "1a", 0, 0, 0], ["In", "1d", 0.5, 0.5, 0.5]], "relaxed_in": "r²SCAN", "starting_structure": "a calculated one from the Alexandria database"}, "ground_state": {"method": "r²SCAN", "program": "dft", "energy_above_hull_meV_per_atom": 39, "magnetic_order": "none"}, "notes_on_the_results": {"notes": ["The free electrons' plasma energy is 8.65 eV (8.8 across c and 8.3 along c). The mean ε₁ first rises through zero at 7.89 eV, but with an ε₂ of 2.2 that is too damped to count as a plasmon. With such a loss a zero counts only if its width is under a fifth of its energy, and this one's width is more than that energy. The mean ε has no plasmon up to 19 eV.", "Up to 8 eV, the mean ε₂ of the transitions between bands has a local peak of 10 at 2.7 eV. It is already over 1 at 0.3 eV, the lowest energy that is looked at, so no onset is given.", "At 633 nm, depending on the polarisation, it reflects 78% across c and 73% along c, a contrast of 5 points.", "The absorption of a small sphere of it in water has no strong, clear peak between 0.5 and 5 eV, but rises to 139 μm² per μm³ by 5 eV. The sphere's plasmon needs ε₁ near −3.5 and a small ε₂.", "From 7.84 eV to 7.94 eV, ε₁ is negative for one polarisation and positive for another. But to count as hyperbolic it has to be larger in size than ε₂ in both, and no such range is 0.05 eV wide. Within that stretch it comes nearest at 7.87 eV, where ε is −0.03 + 2.3i across c and 0.03 + 2.0i along c.", "The remaining notes are on the crystal's structure and ground state.", "The crystal's relaxation moved far from the starting structure.", "The crystal's relaxation began in space group Imma with 12 atoms in the primitive cell, and ended within 0.03 Å of the higher symmetry of space group P4/mmm.", "Another structure of this formula, one from Alexandria in space group P-1, lies 7 meV per atom below the crystal."]}, "run_times": {"this_property": ["r²SCAN single point with independent-particle optics (6 atoms, 588 k-points, 32 empty bands, k·p interpolation between the k-points): 62 min on 4 vCPUs (Intel Xeon)."]}}